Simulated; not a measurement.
{"material": "amorphous Sb₃₃Ge₂₆As₁₁Te₃₀", "family": "selector and phase-change alloys", "design": {"base": "Sb", "second": "Te", "second_percent": 30, "third": "As", "third_percent": 11, "fourth": "Ge", "fourth_percent": 26}, "nominal_atomic_percent": {"As": 11.0, "Ge": 26.0, "Sb": 33.0, "Te": 30.0}, "method": "One cell of this glass, which learned potentials quenched from the melt and DFT then relaxed. One cell's values scatter about the glass's. The melts were cooled under a load, which was chosen to bring six trial glasses near their measured densities. So fast a quench leaves more disorder than a real glass has, and the composition may really crystallise or unmix. VASP then calculated the cells in r²SCAN+rVV10 at one k-point, without spin. A cell counts as relaxed if no force is over 0.15 eV/Å. A learned potential proposes how the ions follow a strain or a field, and directions in which it slides are pinned. That can leave one cell's modulus a fifth too high. The moduli are Voigt's averages, an upper bound. Neighbours are counted within 0.4 Å of the sum of their covalent radii but not across four-membered rings, and their means are over the atoms. The mean bond length averages each kind of bond's median. The formation energy is from the elements' crystals and molecules, whose runs had their own cutoff and k-meshes, with no correction. The electrons' responses are plain r²SCAN's. The spectrum is of independent electrons on a finer mesh, with the empty bands raised by HSE06's shift. Tauc's line is fitted where α is 100,000 to 400,000 per cm. The index is at 1550 nm, from that spectrum alone. The index leaves out the defects' absorption, below the Tauc gap or under 0.25 eV in r²SCAN. A nearly gapless cell's index can be a fifth from the others'.", "check_against_measurements": {"summary": "Against measurements on chalcogenide films and glasses, this method's mean error, and its root-mean-square error in a change, were: density 3% low and 4% (32 cases, and 1 with no value); Young's modulus 14% low and 20% (32 cases); index 7% high and 11% (18 cases); dielectric constant κ 4% high and 24% (8 cases, and 2 with no value); Tauc gap 22% low and 29% (27 cases). Over amorphous materials of all sorts, they were 1% high and 2% for 50 bond lengths, and 1% high and 13% for 53 coordination numbers. Between like materials the Tauc gap did no better than predicting no change. There were too few cases to judge dielectric constant κ. No formation energy or thermal conductivity was compared.", "properties": {"density": {"bar": "met", "least_change_taken_as_resolved": "10%"}, "Young's modulus": {"bar": "missed, with an error in a change of 20%, against a bar of 13% and 44% for predicting no change", "least_change_taken_as_resolved": "22%"}, "refractive index": {"bar": "missed, with an error in a change of 11%, against a bar of 3.5% and 22% for predicting no change", "least_change_taken_as_resolved": "13%"}, "mean bond length": {"bar": "missed, with an error in a change of 2.7% among films, against a bar of 2% and 22% for predicting no change", "least_change_taken_as_resolved": "4%"}, "mean coordination number": {"bar": "missed, with an error in a change of 13% (15% among films), against a bar of 10% and 69% for predicting no change", "least_change_taken_as_resolved": "17%"}}, "failed": {"Tauc gap, between like materials": "an error in a change of 29%, against a bar of 9% and 24% for predicting no change"}}, "atoms_in_the_cell": {"As": 11, "Ge": 26, "Sb": 33, "Te": 30}, "density_g_per_cm3": 5.686, "youngs_modulus_gpa": 30.553, "mean_coordination": 3.02, "mean_bond_length_angstrom": 2.709, "formation_energy_ev_per_atom": 0.078, "refractive_index": 5.066, "tauc_gap_ev": 0.274, "bulk_modulus_gpa": 21.025, "shear_modulus_gpa": 12.146, "hse06_gap_between_levels_at_gamma_ev": 0.551, "failures": ["It gave no response to a field. Its gap in r²SCAN is under 0.25 eV, which is too narrow for a finite field."], "structure_from_the_learned_potential": {"cubic_cell_side_angstrom": 14.522, "positions_angstrom": {"As": [[8.52, 2.613, 12.665], [0.398, 4.243, 8.953], [6.654, 13.476, 13.769], [13.643, 4.936, 10.919], [11.363, 10.602, 10.105], [7.998, 6.932, 12.441], [12.636, 5.946, 2.762], [9.512, 3.813, 3.841], [14.474, 11.028, 12.923], [4.864, 13.306, 0.908], [14.177, 13.93, 10.272]], "Ge": [[4.664, 3.343, 4.254], [6.113, 13.254, 8.763], [12.332, 8.433, 2.89], [9.172, 6.092, 6.678], [12.647, 1.155, 9.502], [5.185, 0.58, 12.631], [3.157, 12.539, 5.93], [13.777, 2.457, 7.702], [4.787, 2.43, 14.339], [0.509, 6.401, 7.759], [11.998, 12.181, 8.366], [7.7, 4.584, 5.372], [1.412, 4.134, 4.104], [14.435, 12.528, 8.257], [5.856, 11.738, 12.223], [12.578, 14.422, 2.205], [2.866, 14.231, 12.565], [10.933, 8.269, 0.7], [1.673, 14.386, 0.226], [10.073, 3.644, 11.09], [8.198, 9.908, 4.496], [0.679, 9.792, 6.463], [7.158, 4.638, 12.315], [13.34, 9.17, 10.065], [4.248, 10.403, 5.435], [10.948, 4.756, 7.749]], "Sb": [[6.523, 7.354, 10.221], [13.703, 11.486, 0.932], [8.119, 4.348, 1.633], [10.237, 2.958, 0.21], [12.448, 2.659, 11.721], [3.492, 12.871, 8.534], [1.52, 1.224, 10.855], [6.301, 13.122, 3.229], [1.069, 10.256, 9.093], [0.104, 6.078, 0.975], [1.461, 4.884, 12.327], [5.777, 10.283, 3.272], [12.561, 7.267, 8.398], [10.423, 14.455, 8.569], [2.668, 7.273, 9.175], [10.35, 6.344, 11.332], [3.651, 10.921, 0.603], [8.34, 10.72, 7.04], [13.697, 8.522, 12.648], [1.622, 12.504, 2.07], [2.99, 4.453, 9.858], [12.197, 12.225, 12.101], [12.234, 3.457, 5.767], [0.529, 12.365, 5.601], [4.264, 6.928, 6.758], [8.129, 10.689, 0.637], [7.654, 11.633, 10.235], [12.786, 8.77, 5.862], [2.499, 8.45, 5.028], [3.219, 1.219, 8.48], [14.296, 3.254, 0.236], [9.12, 3.018, 8.726], [8.952, 1.175, 4.046]], "Te": [[5.575, 9.901, 7.641], [8.844, 7.798, 8.638], [6.452, 2.04, 1.831], [9.676, 11.49, 3.023], [9.234, 13.739, 11.234], [3.996, 14.405, 4.361], [6.485, 4.525, 9.693], [4.92, 4.934, 13.646], [1.868, 7.696, 12.497], [9.5, 7.547, 4.509], [0.265, 9.147, 2.127], [10.3, 10.106, 13.291], [13.632, 0.021, 14.112], [11.379, 11.289, 6.02], [11.333, 5.86, 14.015], [2.373, 2.256, 1.129], [6.447, 2.439, 6.154], [5.947, 9.418, 13.28], [13.172, 2.477, 2.669], [9.96, 0.273, 1.389], [5.928, 5.772, 3.868], [7.485, 13.4, 6.492], [8.386, 7.99, 1.334], [3.159, 11.665, 12.181], [2.577, 5.795, 2.324], [5.979, 1.094, 10.137], [11.336, 0.614, 5.522], [14.087, 5.961, 5.064], [3.001, 4.416, 6.309], [1.076, 1.195, 6.427]]}}, "structure_relaxed_by_dft": {"cubic_cell_side_angstrom": 14.555, "positions_angstrom": {"As": [[8.758, 2.653, 12.659], [0.641, 4.113, 8.953], [6.566, 13.477, 13.77], [13.809, 4.954, 10.776], [11.317, 10.529, 10.145], [8.132, 6.942, 12.419], [12.659, 6.005, 2.859], [9.542, 3.884, 3.797], [14.436, 11.012, 13.011], [4.728, 13.367, 0.844], [14.169, 13.966, 10.33]], "Ge": [[4.75, 3.225, 4.126], [6.07, 13.421, 8.87], [12.403, 8.513, 3.101], [9.027, 6.279, 6.601], [12.646, 1.138, 9.473], [5.14, 0.56, 12.578], [3.086, 12.55, 5.944], [13.751, 2.527, 7.71], [4.76, 2.407, 14.27], [0.707, 6.321, 7.766], [11.932, 12.157, 8.427], [7.651, 4.694, 5.248], [1.586, 4.11, 3.947], [14.406, 12.46, 8.383], [5.777, 11.669, 12.311], [12.686, 14.225, 2.203], [2.819, 14.242, 12.51], [11.166, 8.441, 0.675], [1.589, 14.468, 0.102], [10.287, 3.744, 11.087], [8.128, 10.006, 4.543], [0.651, 9.73, 6.547], [7.324, 4.619, 12.255], [13.305, 9.108, 10.144], [4.17, 10.383, 5.441], [10.923, 4.961, 7.507]], "Sb": [[6.628, 7.447, 10.232], [13.716, 11.431, 1.041], [8.028, 4.391, 1.639], [10.343, 3.069, 0.317], [12.64, 2.697, 11.677], [3.467, 12.969, 8.552], [1.479, 1.243, 10.805], [6.155, 13.188, 3.143], [0.999, 10.188, 9.187], [14.518, 6.025, 0.955], [1.434, 4.905, 12.423], [5.688, 10.318, 3.268], [12.732, 7.015, 8.515], [10.352, 14.478, 8.592], [2.929, 7.16, 9.251], [10.515, 6.439, 11.414], [3.554, 10.958, 0.658], [8.201, 10.796, 7.147], [13.694, 8.502, 12.761], [1.573, 12.634, 2.035], [3.262, 4.464, 10.171], [12.162, 12.187, 12.098], [12.28, 3.483, 5.656], [0.426, 12.344, 5.714], [4.487, 6.771, 6.846], [8.192, 10.858, 0.756], [7.55, 11.675, 10.293], [12.811, 8.599, 6.007], [2.534, 8.277, 5.215], [3.093, 1.252, 8.397], [13.663, 3.25, 0.474], [9.28, 3.191, 8.703], [8.893, 1.249, 4.086]], "Te": [[5.467, 9.902, 7.666], [8.893, 7.998, 8.577], [6.569, 1.957, 1.614], [9.607, 11.688, 3.193], [9.208, 13.719, 11.31], [3.876, 14.465, 4.319], [6.645, 4.615, 9.511], [5.132, 4.915, 13.651], [1.827, 7.709, 12.511], [9.492, 7.68, 4.469], [0.368, 9.36, 2.606], [10.226, 10.284, 13.331], [13.541, 14.547, 14.146], [11.4, 11.101, 6.108], [11.313, 5.896, 14.11], [2.293, 2.382, 0.751], [6.587, 2.448, 6.065], [5.882, 9.383, 13.438], [13.784, 2.075, 3.01], [10.153, 0.305, 1.389], [5.877, 5.743, 3.599], [7.407, 13.539, 6.612], [8.561, 8.151, 1.258], [3.113, 11.646, 12.182], [2.528, 5.911, 2.147], [6.052, 1.245, 10.17], [11.226, 0.68, 5.625], [14.31, 5.86, 5.062], [3.16, 4.31, 6.187], [0.986, 1.156, 6.393]]}}, "run_times": ["melt and quench on a learned NEP in LAMMPS, and an anneal on PET-MAD-S 1.6, 6 runs (100 atoms): 1,056 to 1,360 s each on 4 vCPUs (AMD EPYC).", "r²SCAN+rVV10 relaxation in VASP, 6 runs (100 atoms): 733 to 2,396 s each on 16 vCPUs (AMD EPYC).", "a step, with no result, 4 runs: 68 to 120 s each on 16 vCPUs (AMD EPYC).", "r²SCAN+rVV10 elastic constants in VASP, 6 runs (100 atoms): 607 to 1,348 s each on 16 vCPUs (AMD EPYC).", "HSE06 levels in VASP, 4 runs (100 atoms): 201 to 206 s each on 16 vCPUs (AMD EPYC).", "r²SCAN optical spectrum in VASP, 4 runs (100 atoms): 398 to 775 s each on 16 vCPUs (AMD EPYC, Intel Xeon)."]}